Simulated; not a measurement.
{"formula": "AgMg2GaTe4", "space_group": "I-42m", "property": "refractive index and optical absorption", "method": {"name": "r²SCAN+rVV10 by independent particles, moved to HSE06's gap, without excitons, local fields, phonons or spin–orbit coupling", "program": "dft", "known_error": "In our tests on 54 crystals with direct gaps over 1.2 eV, it missed the refractive index measured below the gap by 3% on average, while Abbe numbers were about a quarter too high, and absorption near the edge was often only half the measured."}, "notes": ["If p, d or f levels of Te form a band edge, spin–orbit coupling mixes them, which can shrink the spread between polarisations.", "The onsets share the error of HSE06's gap. In our tests on 80 compounds of Cu or Ag, HSE06 missed the measured gap by 0.35 eV on average, and was usually too narrow.", "The remaining notes are on the crystal's structure and ground state.", "r²SCAN+rVV10 puts Cu's and Ag's filled d levels too high, so such a compound's gap is typically 0.6 to 1.1 eV too narrow, and can close.", "With spin–orbit coupling a gap in r²SCAN+rVV10 is usually too narrow, so it needn't be nearer the real one than the gap without."], "caution": "Some of these results are doubtful; see the notes after them.", "values": {"refractive_index_at_long_wavelengths": 2.58, "electronic_permittivity": 6.65, "refractive_index_at_589_nm": 2.92, "refractive_index_at_589_nm_by_polarisation": {"across c": 2.94, "along c": 2.89}, "birefringence_at_long_wavelengths": 0.039, "birefringence_at_589_nm": 0.046, "abbe_number": null, "onset_of_direct_absorption_at_1_per_μm_eV": 2.27, "onset_above_band_gap_eV": 0.1, "onset_of_direct_absorption_at_10_per_μm_eV": 2.75, "direct_absorption_at_589_nm_per_μm": 0, "efficiency_of_an_ideal_solar_cell_0.5_μm_thick_by_direct_absorption_percent": 16.6}, "structure": {"cell": {"a": 6.402, "c": 12.402}, "sites": [["Ag", "2a", 0, 0, 0], ["Mg", "4d", 0, 0.5, 0.25], ["Ga", "2b", 0, 0, 0.5], ["Te", "8i", 0.2385, 0.2385, 0.3793]], "relaxed_in": "r²SCAN+rVV10", "starting_structure": "a calculated one from the Alexandria database"}, "ground_state": {"method": "r²SCAN+rVV10", "program": "dft", "energy_above_hull_meV_per_atom": 15, "magnetic_order": "none"}, "notes_on_the_results": {"notes": ["Every transition is moved up by 0.43 eV, which makes the least direct gap 2.18 eV, as in HSE06. That is also its band gap.", "The transition across r²SCAN+rVV10's least direct gap, at Γ, is allowed: its Kane energy 2|p|²/m is 2.9 eV, as a mean over polarisations (0.00 across c and 8.6 along c). Another strong transition lies only 0.10 eV higher, and isn't counted.", "Some polarisation reaches 1 per μm at 2.20 eV, and at 2.29 eV all of them do, a spread of 0.09 eV. By axis, it is first reached at 2.29 eV across c and 2.20 eV along c.", "Up to 9 eV, the mean ε₂, smoothed, has peaks of 7.7 at 3.0 eV and 11 at 5.9 eV.", "The mean index rises by 0.4008 from 656 to 486 nm, for an Abbe number of 4.8, which doesn't count, since the crystal absorbs at or near those wavelengths.", "Sunlight (AM1.5G) offers 11.1 mA/cm² above the band gap of 2.18 eV, of which a film 500 nm thick on a mirror, with no reflection at its front, absorbs 9.6. With only the radiative loss of a perfect absorber with that gap, a film's efficiency would be 16.6%.", "Spin–orbit coupling, which is left out, narrows the least direct gap by 0.24 eV, and may move the onsets by as much. The absorption at 589 nm could then be much stronger."]}, "run_times": {"this_property": ["HSE06 single point with band energies (8 atoms, 75 k-points, bands at 2 k-points): 61 s on 16 vCPUs (AMD EPYC).", "r²SCAN+rVV10 single point with independent-particle optics, 2 runs (8 atoms, 75 k-points): 23 s (1 k-point for the optics, 16 empty bands) and 53 s (45 empty bands) on 4 vCPUs (AMD EPYC).", "Together these used 21 vCPU-minutes."]}}